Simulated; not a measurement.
{"formula": "CaCu2O4", "space_group": "I4_1/a", "property": "dielectric response", "method": {"name": "r²SCAN perturbation theory, at 0 K", "program": "dft", "known_error": "In our tests against measurements, in r²SCAN, electronic permittivities over 5, in transition metals' compounds, were typically 16% too high (12 crystals), and static ones under 20 in those compounds were 13% off (10, mostly measured at room temperature)."}, "notes": ["In our tests on crystals that have gaps under 1.5 eV and no Pb or Bi, the electronic permittivity was up to 40% off.", "Our six compounds of Cu had electronic permittivities 15 to 38% too high.", "The indices and the reflectance, at normal incidence, hold well below the gap and above the vibrations, and the polarisability is by Clausius and Mossotti's relation. A single permittivity is a mean over directions, and the single index and the reflectance follow from the mean electronic permittivity. The principal indices are listed lowest first, and the birefringence is their spread.", "Tensors have x along a and y in the plane of a and b, and a Born tensor is that of the atom at its site's listed position, with a row for each direction of the field.", "The listed frequencies are harmonic, at Γ and transverse, with each degenerate set given once. Stability away from Γ wasn't calculated.", "The remaining notes are on the crystal's structure and ground state.", "In our tests on oxides and fluorides of Cu or Ag that is beyond divalent, the gap in r²SCAN was typically 45 to 65% narrower than HSE06's, which may itself be too wide."], "caution": "The crystal's structure or ground state is in some doubt; see the notes after the results.", "values": {"static_permittivity": 11.6, "electronic_permittivity": 8.08, "ionic_permittivity": 3.51, "refractive_index": 2.84, "principal_refractive_indices": [2.573, 2.573, 3.318], "birefringence": 0.744, "reflectance_below_the_gap": 0.23, "electronic_polarisability_Å3_per_formula_unit": 12.8, "static_permittivity_tensor": [[10.1, 0, 0], [0, 10.1, 0], [0, 0, 14.5]], "electronic_permittivity_tensor": [[6.62, 0, 0], [0, 6.62, 0], [0, 0, 11.0]], "born_charges_e": [{"site": "Ca", "mean": 2.53, "tensor": [[2.55, -0.05, 0], [0.05, 2.55, 0], [0, 0, 2.48]]}, {"site": "Cu", "mean": 1.67, "tensor": [[2.2, 0.55, -0.23], [0.63, 0.86, 0.46], [0.95, 0.2, 1.95]]}, {"site": "O", "mean": -1.47, "tensor": [[-1.27, 0.33, 0.34], [0.26, -1.54, -0.51], [0.3, -0.55, -1.6]]}], "infrared_active_frequencies_cm-1": [173, 192, 197, 207, 226, 296, 359, 407, 579, 609, 655, 663], "permittivity_that_each_adds": [0.21, 0.07, 0.4, 0.61, 0.33, 0.38, 0.32, 0.16, 0.34, 0.0, 0.4, 0.29], "other_optical_frequencies_cm-1": [174, 204, 223, 237, 239, 298, 317, 381, 397, 476, 476, 523, 567, 569, 602, 651, 688], "highest_polar_longitudinal_frequency_cm-1": 691}, "structure": {"origin_choice": 2, "cell": {"a": 5.705, "c": 9.392}, "sites": [["Ca", "4a", 0, 0.25, 0.125], ["Cu", "8d", 0, 0, 0.5], ["O", "16f", 0.1423, 0.0247, 0.3257]], "relaxed_in": "r²SCAN", "starting_structure": "a calculated one from the Materials Project"}, "ground_state": {"method": "r²SCAN", "program": "dft", "energy_above_hull_meV_per_atom": 0, "magnetic_order": "none"}, "notes_on_the_results": {"notes": ["Of the 3.51 that the ions add to the mean permittivity, 0.61 comes from the vibration at 207 cm⁻¹ (kinetic energy 59% Cu, 26% Ca and 14% O), 0.40 from that at 655 cm⁻¹ (76% O and 23% Cu) and 0.40 from that at 197 cm⁻¹ (59% Cu and 37% Ca). The lowest vibration that adds 0.1 or more is at 173 cm⁻¹ (69% Cu, 18% O and 13% Ca), and adds 0.21. The polar vibrations' mean frequency, weighted by what each adds and taken over inverse squares, is 264 cm⁻¹.", "The lowest optical vibration's kinetic energy is 69% Cu, 18% O and 13% Ca, and the highest one's 85% O and 15% Cu.", "The structure's symmetry forbids piezoelectricity.", "The remaining notes are on the crystal's structure and ground state.", "Learned potentials relaxed some other structures of this formula and put them higher, and DFT didn't calculate them, so one may still be lower."]}, "run_times": {"this_property": ["r²SCAN DFPT Γ-point phonons, permittivity and Born charges with their ground state (14 atoms, 144 k-points, 288-point k-mesh for the field's response in a reduced basis): 1.9 min on one H100 GPU."]}}